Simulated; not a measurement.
{"material": "amorphous Ge₃₄As₃₀Se₃₆", "family": "selector and phase-change alloys", "design": {"base": "Se", "second": "As", "second_percent": 30, "third": "Ge", "third_percent": 34, "fourth": null, "fourth_percent": 0}, "nominal_atomic_percent": {"As": 30.0, "Ge": 34.0, "Se": 36.0}, "method": "One cell of this glass, which learned potentials quenched from the melt and DFT then relaxed. One cell's values scatter about the glass's. The melts were cooled under a load, which was chosen to bring six trial glasses near their measured densities. So fast a quench leaves more disorder than a real glass has, and the composition may really crystallise or unmix. VASP then calculated the cells in r²SCAN+rVV10 at one k-point, without spin. A cell counts as relaxed if no force is over 0.15 eV/Å. A learned potential proposes how the ions follow a strain or a field, and directions in which it slides are pinned. That can leave one cell's modulus a fifth too high. The moduli are Voigt's averages, an upper bound. Neighbours are counted within 0.4 Å of the sum of their covalent radii but not across four-membered rings, and their means are over the atoms. The mean bond length averages each kind of bond's median. The formation energy is from the elements' crystals and molecules, whose runs had their own cutoff and k-meshes, with no correction. The electrons' responses are plain r²SCAN's. The spectrum is of independent electrons on a finer mesh, with the empty bands raised by HSE06's shift. Tauc's line is fitted where α is 100,000 to 400,000 per cm. The index is at 1550 nm, from that spectrum alone. The index leaves out the defects' absorption, below the Tauc gap or under 0.25 eV in r²SCAN. A nearly gapless cell's index can be a fifth from the others'.", "check_against_measurements": {"summary": "Against measurements on chalcogenide films and glasses, this method's mean error, and its root-mean-square error in a change, were: density 3% low and 4% (32 cases, and 1 with no value); Young's modulus 14% low and 20% (32 cases); index 7% high and 11% (18 cases); dielectric constant κ 4% high and 24% (8 cases, and 2 with no value); Tauc gap 22% low and 29% (27 cases). Over amorphous materials of all sorts, they were 1% high and 2% for 50 bond lengths, and 1% high and 13% for 53 coordination numbers. Between like materials the Tauc gap did no better than predicting no change. There were too few cases to judge dielectric constant κ. No formation energy or thermal conductivity was compared.", "properties": {"density": {"bar": "met", "least_change_taken_as_resolved": "10%"}, "Young's modulus": {"bar": "missed, with an error in a change of 20%, against a bar of 13% and 44% for predicting no change", "least_change_taken_as_resolved": "22%"}, "refractive index": {"bar": "missed, with an error in a change of 11%, against a bar of 3.5% and 22% for predicting no change", "least_change_taken_as_resolved": "13%"}, "mean bond length": {"bar": "missed, with an error in a change of 2.7% among films, against a bar of 2% and 22% for predicting no change", "least_change_taken_as_resolved": "4%"}, "mean coordination number": {"bar": "missed, with an error in a change of 13% (15% among films), against a bar of 10% and 69% for predicting no change", "least_change_taken_as_resolved": "17%"}}, "failed": {"Tauc gap, between like materials": "an error in a change of 29%, against a bar of 9% and 24% for predicting no change"}}, "atoms_in_the_cell": {"As": 30, "Ge": 34, "Se": 36}, "density_g_per_cm3": 4.728, "youngs_modulus_gpa": 30.628, "mean_coordination": 3.0, "mean_bond_length_angstrom": 2.459, "formation_energy_ev_per_atom": -0.05, "static_dielectric_constant": 17.384, "refractive_index": 3.652, "tauc_gap_ev": 0.811, "bulk_modulus_gpa": 20.966, "shear_modulus_gpa": 12.188, "electronic_dielectric_constant": 11.79, "hse06_gap_between_levels_at_gamma_ev": 0.831, "failures": [], "structure_from_the_learned_potential": {"cubic_cell_side_angstrom": 13.824, "positions_angstrom": {"As": [[12.412, 8.219, 6.498], [11.1, 0.735, 9.3], [4.975, 10.525, 0.112], [5.249, 7.472, 5.742], [6.121, 12.486, 6.827], [4.151, 11.287, 5.923], [11.345, 10.198, 12.16], [9.624, 8.733, 13.241], [0.302, 12.567, 13.784], [13.398, 9.168, 13.092], [8.601, 0.897, 5.027], [10.922, 5.983, 11.549], [10.727, 6.561, 0.123], [0.816, 10.968, 11.905], [8.704, 1.314, 0.81], [10.604, 9.78, 5.829], [7.848, 2.6, 10.763], [5.323, 12.969, 13.354], [6.158, 13.274, 3.282], [13.467, 3.418, 9.213], [11.362, 2.893, 10.45], [11.036, 6.792, 7.946], [11.888, 2.179, 12.839], [13.089, 13.296, 10.095], [7.74, 12.368, 4.928], [11.202, 3.471, 6.886], [8.969, 7.434, 11.227], [10.318, 0.287, 13.021], [11.237, 10.538, 9.59], [5.653, 9.743, 4.798]], "Ge": [[4.309, 3.42, 12.283], [4.101, 9.053, 3.011], [11.479, 4.445, 3.571], [10.501, 11.935, 2.213], [5.961, 4.265, 1.315], [3.67, 2.951, 8.56], [1.896, 6.444, 5.939], [5.997, 3.811, 8.056], [11.818, 10.413, 3.765], [3.179, 10.242, 12.189], [7.248, 13.148, 1.052], [0.507, 1.123, 8.778], [4.021, 2.425, 3.56], [11.33, 1.086, 5.921], [3.881, 12.535, 3.795], [7.112, 7.192, 7.325], [9.864, 0.525, 2.878], [13.174, 9.425, 8.492], [8.36, 5.994, 0.679], [1.108, 3.81, 11.107], [0.698, 7.589, 2.621], [13.68, 0.61, 12.223], [9.249, 6.522, 6.323], [5.065, 7.76, 0.976], [2.382, 5.398, 0.796], [9.807, 8.569, 9.217], [13.087, 7.262, 11.494], [5.149, 8.793, 10.054], [3.531, 4.533, 5.014], [12.938, 12.084, 6.607], [9.184, 0.459, 10.809], [6.241, 11.869, 11.384], [11.677, 12.093, 0.001], [6.167, 1.623, 4.527]], "Se": [[1.963, 7.904, 0.649], [5.95, 4.336, 5.753], [3.575, 7.544, 7.419], [6.643, 9.64, 12.116], [1.806, 2.113, 12.647], [0.425, 7.496, 9.457], [2.236, 3.345, 6.757], [5.665, 1.633, 11.175], [12.925, 4.45, 5.544], [2.028, 8.501, 4.382], [9.429, 4.262, 5.38], [8.09, 4.256, 2.359], [0.993, 10.959, 7.84], [0.175, 5.344, 12.658], [13.654, 11.781, 4.231], [7.813, 9.346, 8.104], [11.823, 1.823, 3.45], [3.178, 4.699, 10.228], [2.461, 0.604, 3.537], [9.316, 8.133, 4.581], [6.511, 5.853, 9.256], [8.08, 12.377, 9.962], [8.448, 11.114, 1.272], [4.183, 11.381, 10.191], [2.843, 0.835, 9.3], [0.082, 0.614, 6.458], [4.516, 5.766, 2.455], [4.75, 2.261, 1.222], [3.041, 11.07, 2.112], [5.099, 0.799, 6.512], [6.515, 5.131, 13.0], [7.904, 2.39, 8.363], [0.707, 5.223, 2.682], [3.326, 8.0, 11.518], [12.264, 8.309, 2.624], [7.485, 7.93, 1.699]]}}, "structure_relaxed_by_dft": {"cubic_cell_side_angstrom": 13.847, "positions_angstrom": {"As": [[12.411, 8.15, 6.328], [11.01, 0.725, 9.414], [5.033, 10.46, 0.1], [5.293, 7.523, 5.678], [6.02, 12.544, 6.897], [4.131, 11.278, 5.903], [11.384, 10.418, 11.851], [9.835, 8.84, 13.078], [0.283, 12.654, 0.066], [13.36, 9.318, 12.869], [8.499, 0.98, 5.237], [11.128, 6.025, 11.523], [11.128, 6.847, 0.031], [0.875, 11.174, 11.917], [8.645, 1.308, 0.902], [10.589, 9.722, 5.807], [7.814, 2.527, 10.893], [5.43, 12.896, 13.389], [6.161, 13.393, 3.315], [13.403, 3.413, 9.331], [11.297, 2.882, 10.557], [11.094, 6.691, 7.81], [11.771, 2.152, 12.948], [12.994, 13.302, 10.18], [7.669, 12.468, 5.017], [11.247, 3.421, 6.86], [9.116, 7.39, 11.215], [10.285, 0.191, 13.224], [11.341, 10.335, 9.356], [5.699, 9.79, 4.766]], "Ge": [[4.227, 3.411, 12.462], [4.114, 9.013, 2.999], [11.454, 4.493, 3.558], [10.614, 12.211, 2.386], [5.994, 4.281, 1.307], [3.636, 2.951, 8.668], [1.922, 6.514, 5.868], [5.964, 3.761, 8.144], [11.839, 10.59, 3.839], [3.179, 10.294, 12.242], [7.315, 13.085, 1.12], [0.437, 1.117, 8.892], [3.973, 2.413, 3.584], [11.4, 1.049, 5.87], [3.913, 12.543, 3.765], [7.145, 7.13, 7.283], [9.758, 0.62, 3.057], [13.303, 9.271, 8.335], [8.581, 5.957, 0.312], [1.071, 3.815, 11.209], [0.661, 7.748, 2.577], [13.551, 0.605, 12.34], [9.275, 6.474, 6.22], [5.222, 7.68, 0.981], [2.404, 5.491, 0.806], [9.882, 8.429, 9.138], [13.213, 7.344, 11.333], [5.105, 8.834, 10.027], [3.488, 4.515, 5.067], [13.036, 12.098, 6.741], [9.171, 0.381, 10.99], [6.321, 11.787, 11.402], [11.715, 11.931, 0.181], [6.097, 1.693, 4.686]], "Se": [[1.993, 7.992, 0.642], [5.892, 4.29, 5.817], [3.618, 7.528, 7.371], [6.67, 9.544, 12.101], [1.653, 2.016, 12.678], [0.528, 7.325, 9.256], [2.196, 3.43, 6.881], [5.645, 1.616, 11.281], [12.947, 4.449, 5.517], [2.005, 8.639, 4.388], [9.442, 4.174, 5.344], [8.098, 4.294, 2.33], [1.089, 10.908, 7.89], [0.234, 5.458, 12.694], [13.739, 11.869, 4.343], [7.847, 9.253, 8.094], [11.792, 1.882, 3.436], [3.162, 4.69, 10.348], [2.438, 0.566, 3.556], [9.378, 8.082, 4.458], [6.532, 5.84, 9.25], [8.149, 12.322, 10.014], [8.594, 11.142, 1.498], [4.228, 11.397, 10.21], [2.771, 0.808, 9.37], [0.091, 0.634, 6.546], [4.541, 5.74, 2.537], [4.76, 2.232, 1.292], [3.102, 11.065, 2.048], [4.89, 0.796, 6.578], [6.049, 5.067, 12.903], [7.874, 2.344, 8.443], [0.666, 5.377, 2.666], [3.257, 8.078, 11.458], [12.322, 8.699, 2.388], [7.603, 7.887, 1.511]]}}, "run_times": ["melt and quench on a learned NEP in LAMMPS, and an anneal on PET-MAD-S 1.6, 6 runs (100 atoms): 1,169 to 1,237 s each on 4 vCPUs (AMD EPYC).", "r²SCAN+rVV10 relaxation in VASP, 6 runs (100 atoms): 364 to 1,010 s each on 16 vCPUs (AMD EPYC).", "r²SCAN response to a field in VASP, 4 runs (100 atoms): 1,515 to 2,837 s each on 16 vCPUs (AMD EPYC, Intel Xeon).", "r²SCAN+rVV10 force constants in VASP, 4 runs (100 atoms): 293 to 805 s each on 16 vCPUs (AMD EPYC, Intel Xeon).", "r²SCAN+rVV10 elastic constants in VASP, 6 runs (100 atoms): 921 to 1,264 s each on 16 vCPUs (AMD EPYC).", "HSE06 levels in VASP, 4 runs (100 atoms): 172 to 192 s each on 16 vCPUs (AMD EPYC, Intel Xeon).", "r²SCAN optical spectrum in VASP, 4 runs (100 atoms): 429 to 791 s each on 16 vCPUs (AMD EPYC, Intel Xeon)."]}